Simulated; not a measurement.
{"fragment": "SiHCl3", "formula": "SiHCl3", "covered_by": "CO*, 10 in the cell, or 8.1 a nm²", "face": "tetragonal MoSi₂(112)", "about": "Part of a network of reactions for the thermal atomic layer deposition of MoSi2 on itself. The slab was cut from the crystal at rev-vdW-DF2's lattice (a = 3.215, c = 7.867 Å), and is 8.3 Å thick, with its lowest 57% of atoms held and Si outermost. In rev-vdW-DF2 it had the lowest surface energy of 19 endings of 9 low-index faces that aren't polar, each in its smallest cell, at chemical potentials midway between those of the film's equilibria with its two neighbouring solids. In rev-vdW-DF2's tests of this slab with Cl, CO and an adatom, a finer k-mesh than the energies' moved an energy of adsorption by up to 0.02 eV (1.8%), a wider cell (where the site was the same) by 0.03 eV (2.3%), and more held layers by 0.09 eV (7.4%), where the percentages are of those energies' mean size. Its outer atoms shift off their symmetric places, in patterns that lie within 0.02 eV a cell of one another. The film is taken to be this form of the crystal, though it may grow in another, or be amorphous.", "method": "Plane-wave PAW DFT in our DFT code. rev-vdW-DF2 made the structures and vibrations, from starts that learned potentials proposed, and r²SCAN+rVV10, optB88-vdW and RPBE are single points on those structures. optB88-vdW is close kin to rev-vdW-DF2, so their agreement shows little. RPBE has no dispersion, so it binds large fragments too weakly, to the slab and to each other. A star marks what is adsorbed. Energies are electronic, with no zero-point energy unless they say so. PET-MAD ran with D3 dispersion. The slab is Mo24Si60, with its lowest 48 atoms held, in a cell of 1.24 nm² by 27.5 Å, with a dipole correction. Its k-mesh is 2×2 shifted for structures and 3×3 for energies, which are extrapolated from a Gaussian smearing of 0.2 eV. Each energy had a search for lower electronic states. rev-vdW-DF2's also tested for a magnet, and the other methods have spin only where it found one. In a bond or a structure the slab's atoms are marked (s) and the layer's (l), and z is from the slab's highest atom under the layer alone. Atoms count as bonded within 1.22 times the sum of their covalent radii plus 0.1 Å, and hollows of different stacking aren't told apart. Wavenumbers are with the slab held still, so by the reduced mass the stretch of a bond to one of its atoms is too low, by up to about half where that atom is much the lighter. The layer is held still too, so the stretch of a heavy atom's bond to one of its light atoms can be several times too low. The layer's copies are spectators, and whatever the equation names is added to them. Every structure has that same count, which stay whole on the slab but are arranged anew, and its energy is taken against the layer alone, as its own search arranged it, which needn't be the lowest way. What is added can squeeze the spectators into the rest of a small cell, which can cost more than on a wide face at this coverage. Only a metal atom that is added, bare or in a complex, may bond to spectators, and not if one of its ligands is their like. Any other bond to one counts as another species, and so as another step. Whether such a layer would form, or last at a process's temperature, isn't tested here.", "the_layer_alone_in_rev-vdW-DF2": {"copies_by_their_bonds": {"C to 1 Si": 3, "C to 1 Mo": 3, "C to 2 Si": 2, "C to 2 Si; O to 1 Si": 1, "C to 1 Mo and 1 Si": 1}, "it_rebuilds_the_face": "It moves atoms of the slab by up to about 1.6 Å."}, "known_errors": ["Against 9 binding energies of H, O and small molecules on Ru, Rh and Ir, derived from measurements, the mean absolute error was 0.33 eV (29% of the mean size) in rev-vdW-DF2, 0.49 (43%) in r²SCAN+rVV10, 0.33 (29%) in optB88-vdW and 0.29 (25%) in RPBE. In rev-vdW-DF2, all of them were too strong. RPBE's error is mostly that of NH₃ and two alkanes, which it binds too weakly or not at all. In rev-vdW-DF2, 7 differences between them of over 0.2 eV (0.61 on average) were 25% off, and 100% had the right sign. So rev-vdW-DF2 missed our pass mark (0.2 eV and 25%, with differences under 50% off and 85% right in sign). Trends between faces are barely tested. No measured case had a halogen, a precursor or a large ligand, or was on Mo or a compound.", "That check is of clean faces. Among spectators only two values were checked, water's binding among O on Ru and CO's barrier to burning among O on Rh (with 0.44 of a layer, against the measured 0.5), and the mean absolute error was 0.18 eV (20% of the mean size) in rev-vdW-DF2, 0.33 (37%) in r²SCAN+rVV10, 0.18 (21%) in optB88-vdW and 0.27 (30%) in RPBE. These are too few for a pass.", "A lower arrangement may exist. A fragment that is no step's reactant has seldom had such a start.", "Of 161 random states and tops on covered faces, a search twice as long from another seed found one lower by over 0.1 eV for 29 (18%), by 1.12 eV at most, and only a higher one for 25. It found one for 1 of the 2 that had none.", "In 14 random cases with no spin in the narrower cells, VASP's r²SCAN+rVV10 gave the saddles' heights over their two ends within 0.008 eV of this program's on average (1.0% of their mean size), and 0.04 eV at worst."], "search": "The learned potential PET-MAD relaxed 112 starts, and then 128 changes to the lowest. The starts brought the free molecule down onto the layer or into a hole in it, or took its poses from the clean face, so a lower form may lie behind a barrier. Some were set aside, as one of the slab's atoms left its site (15 starts); a spectator rose out of contact with the slab (15 starts). Another learned potential relaxed the lowest again. DFT relaxed 4 of the proposed structures.", "reaction": "SiHCl3(g) → SiHCl3*", "its_energy_eV": {"covered": {"rev-vdW-DF2": -0.41, "r²SCAN+rVV10": -0.43, "optB88-vdW": -0.54, "RPBE": 0.19, "range": "0.73 eV, 186% of their mean size (0.13 eV without RPBE)", "signs": "differ, but only by RPBE's"}, "clean": {"rev-vdW-DF2": -0.4, "r²SCAN+rVV10": -0.41, "optB88-vdW": -0.5, "RPBE": 0.22}}, "rise_from_the_clean_face_eV": {"rev-vdW-DF2": -0.01, "r²SCAN+rVV10": -0.02, "optB88-vdW": -0.04, "RPBE": -0.03, "range": "0.03 eV, of values near zero (0.03 eV without RPBE)", "signs": "too near zero to tell"}, "in_rev-vdW-DF2": {"bonded": "it lies clear of the slab", "bonded_on_the_clean_face": "no bond to the slab", "bonds_to_the_slab_Å": "none, and the nearest contact is 3.41 Å", "own_bonds_Å": {"Cl1–Si2": 2.04, "Si2–H3": 1.47, "Si2–Cl4": 2.06, "Si2–Cl5": 2.05}, "bader_charge_e": 0.03, "bader_charges_e": {"Cl1": -0.73, "Si2": 2.8, "H3": -0.6, "Cl4": -0.73, "Cl5": -0.72}, "work_function_eV": {"the_layer_alone": 5.89, "with_it": 5.81}, "wavenumbers_cm-1": "11 17 29 42 48 57 167 171 235 463 545 573 748 776 2264", "to_the_nearest_spectators_Å": ["H3–O(l) 2.75", "Si2–O(l) 3.19", "Cl4–C(l) 3.67"], "structure_Å": "Cl1 0.00 0.00 6.00; Si2 -0.29 0.10 3.99; H3 0.81 0.84 3.36; Cl4 -0.34 -1.83 3.25; Cl5 -2.09 0.99 3.62; O(l) 1.11 2.81 1.46; O(l) -0.44 0.50 0.83; C(l) 2.04 -1.48 0.48"}, "doubts": ["Some of these results are doubtful; see the notes after them."], "notes_on_the_results": {"doubts": ["SiHCl3*, with the layer, moves an atom of the slab by about 1.99 Å, so it doesn't simply lie on the face as that was cut.", "In rev-vdW-DF2 1 of 4 starts of SiHCl3* didn't stay as they were. The lowest of those moved an atom of the surface by 2.9 Å, 0.17 eV below the given state, which may be short-lived."]}, "run_times": ["a search for a fragment's layers with the learned potential PET-MAD (128 atoms): 5,764 s on 16 vCPUs (AMD EPYC).", "anneals by molecular dynamics, and relaxations with a learned potential, and not DFT (104 atoms): 109 s on one shared H100.", "relaxations with a learned potential, and not DFT, 2 runs (104 to 109 atoms): 1 to 2 s each on one shared H100.", "rev-vdW-DF2 relaxation of a slab in our DFT code, 9 runs (104 to 109 atoms): 153 to 641 s each on 16 vCPUs (AMD EPYC, Intel Xeon).", "rev-vdW-DF2 single point on a slab in our DFT code, with a search for lower electronic states, 6 runs (104 to 109 atoms): 25 to 1,277 s each on 16 vCPUs (AMD EPYC, Intel Xeon).", "a search for a fragment's poses with the learned potential PET-MAD (89 atoms): 430 s on 16 vCPUs (AMD EPYC).", "a search for a fragment's poses among spectators with the learned potential PET-MAD (109 atoms): 1,145 s on 16 vCPUs (AMD EPYC).", "r²SCAN+rVV10 single point on a slab in our DFT code, with a search for lower electronic states, 3 runs (104 to 109 atoms): 122 to 130 s each on 16 vCPUs (AMD EPYC).", "optB88-vdW single point on a slab in our DFT code, with a search for lower electronic states, 3 runs (104 to 109 atoms): 42 to 73 s each on 16 vCPUs (AMD EPYC, Intel Xeon).", "RPBE single point on a slab in our DFT code, with a search for lower electronic states, 3 runs (104 to 109 atoms): 38 to 85 s each on 16 vCPUs (AMD EPYC, Intel Xeon).", "rev-vdW-DF2 force constants of an adsorbate by finite differences in our DFT code (109 atoms): 395 s on 16 vCPUs (AMD EPYC)."]}